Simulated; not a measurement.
{"formula": "PuCu6Al6", "space_group": "Immm", "property": "plasma frequency and Fermi velocity", "method": {"name": "r²SCAN", "program": "The DFT code and BoltzTraP2 26.3.1", "known_error": "In our tests on 28 metals, its plasma frequencies missed the measured ones by 13% in the median and were mostly too high, most of all in the magnets Fe and FeSn, at 1.7 and 2.6 times the measured."}, "notes": ["BoltzTraP2 interpolated the bands from 8890 irreducible k-points. The sums over the Fermi surface are at 300 K, without spin–orbit coupling. The plasma frequency is Drude's, unscreened. All electrons are taken to have one mean free path λ, which isn't calculated. Correlations that make electrons heavier are left out.", "In reality an actinide's 5f bands are much changed by spin–orbit coupling and by correlation, which are left out, so these figures are only a rough guide wherever those bands reach the Fermi level.", "These are the figures of the magnetic order that is given, and can change much with that order.", "The remaining notes are on the crystal's structure and ground state.", "A partly filled 5f shell has several states in r²SCAN, and a calculation can end in one that is up to 0.1 eV per atom above the lowest, with another gap and another ranking of the magnetic orders. In our tests, r²SCAN's volumes for metals with moments on plutonium ran from 6% too small to 10% too large.", "The ground state's moments on plutonium are the spins alone, without the orbital moments that spin–orbit coupling brings. The real moments on plutonium, and their order, may be quite different, and in many such metals they vanish.", "DFT can miss strong correlation in the 5f bands of plutonium, so the real states at the Fermi level may be quite different.", "r²SCAN can give a metal moments that are too large, or that the real one lacks, and can choose the wrong order."], "structure": {"cell": {"a": 4.985, "b": 8.596, "c": 8.722}, "sites": [["Pu", "2a", 0, 0, 0], ["Cu", "4h", 0, 0.2681, 0.5], ["Cu", "8k", 0.25, 0.25, 0.25], ["Al", "4g", 0, 0.3456, 0], ["Al", "4i", 0, 0, 0.3485], ["Al", "4j", 0.5, 0, 0.2034]], "relaxed_in": "r²SCAN", "starting_structure": "a calculated one from the Alexandria database"}, "values": {"plasma_frequency_eV": 3.9, "rms_fermi_velocity_1e5_m_per_s": 4.7, "resistivity_times_mean_free_path_1e-16_ohm_m2": 18.0, "lowest_plasma_frequency_eV": 3.29, "highest_plasma_frequency_eV": 4.76, "resistivity_times_mean_free_path_along_best_axis_1e-16_ohm_m2": 13.4, "resistivity_times_mean_free_path_along_worst_axis_1e-16_ohm_m2": 24.6}, "ground_state": {"method": "r²SCAN", "program": "dft", "energy_above_hull_meV_per_atom": 0, "magnetic_order": "antiferromagnetic"}, "notes_on_the_results": {"notes": ["The plasma frequency is 4.76 eV along a, 3.49 along c and 3.29 along b, with a root mean square of 3.90. On their own k-mesh, these sums have 0.38 states per eV and atom at the Fermi level.", "The resistivity times λ is 13.4 × 10⁻¹⁶ Ω m² along a, 19.3 along c and 24.6 along b, with a harmonic mean of 18.0."]}, "run_times": {"this_property": ["r²SCAN single point with band energies, 59 runs (26 atoms, 300 k-points, spin-polarised): from 3.2 min (bands at 60 k-points) to 13 min (bands at 254 k-points) on 16 vCPUs, summing to 6.1 h.", "r²SCAN single point with band energies, 8 runs (26 atoms, 300 k-points, spin-polarised): from 40 s (bands at 207 k-points) to 45 s (bands at 254 k-points) on one H100 GPU, summing to 5.6 min.", "BoltzTraP2, band interpolation and Boltzmann transport, 5 runs (26 atoms, 24 bands): from 2 s (60 irreducible k-points) to 32 s (3,162 irreducible k-points) on 4 vCPUs (AMD EPYC), summing to 46 s.", "BoltzTraP2, band interpolation and Boltzmann transport (26 atoms, 24 bands, 8,890 irreducible k-points): 3.3 min on 32 vCPUs (Intel Xeon).", "Together these used 99 vCPU-hours and 5.6 min of an H100."]}}